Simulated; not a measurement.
{"molecule": "Ni(CO)2(SMe2)", "what": "How dicarbonyl(dimethyl sulfide)nickel ionises, takes up an electron and breaks into ions, in the gas", "formula": "C4H6NiO2S", "ligands": {"CO": "carbonyl", "SMe2": "dimethyl sulfide"}, "about": "Each species is calculated as one molecule in vacuum, in its lowest form found. Molecules are chosen to fill series, and some have never been made.", "series": ["The ions of Ni(CO)2L (L neutral), in the gas", "Ions by the loss of CO from Ni(CO)2L (L neutral), in the gas", "Ions by the loss of L from Ni(CO)2L (L neutral), in the gas"], "method": {"program": "PySCF 2.15.1, with density fitting. Our own code converges most of its orbitals, by direct minimisation, moves the atoms, and does some of its sums in a faster order.", "structures": "Relaxed in ωB97X-D3(BJ) and def2-TZVP (def2-SVP on C and H past 12 atoms), with core potentials beyond Kr, and with diffuse s and p functions for an anion. Differences of its forces gave the harmonic vibrations. Hirshfeld's charges and spins rest on spherical, spin-restricted Hartree–Fock atoms in their ground configurations, with fractional fillings.", "search": "A neutral's shapes, conformers and spins were searched with the learned potential OrbMol-v2, and then with DFT. Each ion was relaxed in its likely spins, first in def2-SVP, from the neutral's structure, from forms that the potential proposed and, with up to 8 atoms, from stretched and bent ones. It's the lowest form that any start reached, even if its bonds changed. Other isomers weren't searched for, and may lie lower. DFT then also relaxed Ni(CO)2(SMe2)⁻ and Ni(CO)(SMe2)⁻ from the potential's forms with an S–C bond of the dimethyl sulfide broken. No neutral had such a start, so an affinity to one of those forms includes the energy of its change of bonds. Whatever its spin, such a further form is given only if, with the shared terms, it's over 0.05 eV below the first in ωB97M-V, and below it in another functional too, or if the first search gave no form.", "energies": "Differences of single points on those structures, with all electrons and scalar relativity (X2C), in x2c-TZVPPall with diffuse s, p and d functions (on H, x2c-TZVPall with a diffuse s). Each electronic state is the lowest found in ωB97X-D3(BJ), and the other methods start from it. Open shells are unrestricted, and so is a singlet where that was found to lower it. The main method is ωB97M-V, whose VV10 term is added after convergence, and B2GP-PLYP is a double hybrid. Each species has the spin that is lowest in ωB97M-V, unless all three other functionals put another lower. PBE0, and r²SCAN more so, tend to spread a hole or an extra electron too widely, which makes such ions too stable. An anion counts only if it holds its electron, in ωB97M-V and at its own structure, since the energy of one that doesn't depends on the basis.", "shared_terms": "Every method's value includes the same spin–orbit shift, from two-component X2C with Boettger's screening, in a split-valence basis, with 30% exact and 70% non-collinear Slater exchange, whose spin part is scaled where a transition metal's spin would otherwise change. In tests that scaling itself lowered a state by up to 0.14 eV (2% of an ionisation energy), and which states had it isn't recorded. The shift can also miss much of a degenerate level's lowering, which matters most in small radicals of heavy metals. Adiabatic values and thresholds are for 0 K, with the same unscaled zero-point energies. Vertical ones have none. An affinity is positive where the anion lies below the neutral.", "neutrals_whose_search_was_refined_in_PBE0-D3(BJ)_in_dft": ["Ni(CO)2(SMe2)", "CO", "Ni(CO)2", "Me2S"]}, "checks_against_measurements": ["On 24 measured vertical ionisation energies of transition metals' compounds (d⁰ and d¹⁰ halides and oxides, metallocenes and two carbonyls), ωB97M-V is off by a mean of 0.22 eV (2.3%), which passes the limit of 5% that was set beforehand, as do its trends. It had no case like this one, so this counts as unchecked.", "On 23 measured adiabatic ionisation energies of transition metals' compounds (small oxides, carbonyls, Cp compounds and three monofluorides), ωB97M-V is off by a mean of 0.22 eV (2.9%), which passes the limit of 5% that was set beforehand, as do its trends. It had no case like this one, so this counts as unchecked.", "On 36 measured adiabatic electron affinities of transition metals' compounds (mostly oxides and carbonyls, with only two halides), ωB97M-V is off by a mean of 0.20 eV (9.8%), which passes the limit of 12% that was set beforehand, as do its trends. It had no case like this one, so this counts as unchecked.", "On 14 measured vertical detachment energies (two thirds of them of metal halides' closed-shell anions), ωB97M-V is off by a mean of 0.13 eV (2.7%), but that is too few to judge. It gave no value for 1 more. Its mean signed error is -2.0%, and its largest is 0.22 eV. Its differences between related molecules are 17% off, and 5 of the 5 that are clearly not zero have the right sign. The other methods' mean errors are PBE0-D3(BJ) 11.1% on 14, r²SCAN-D4 15.0% on 14, B2GP-PLYP-D3(BJ) 5.4% on 14, CCSD(T) 1.2% on 14.", "On 16 measured thresholds of dissociative ionisation (of halomethanes, three hydrides and three carbonyls), ωB97M-V is off by a mean of 0.25 eV (2.1%), which passes the limit of 3% that was set beforehand, as do its trends. It had no case like this one, so this counts as unchecked.", "Vertical affinities and the other thresholds have no check of their own."], "check_of_the_search": "120 of these molecules, of up to 25 atoms, were drawn at random and calculated again from other starts, with twice the search. Of 63 main-group ones, 59 kept their ionisation energies and adiabatic affinity within 0.05 eV (about 0.5% of an ionisation energy), and in 1 a value changed by over 0.2 eV or only one search found the ion. Of 57 with a transition metal, 54 kept their ionisation energies and adiabatic affinity within 0.05 eV (about 0.5% of an ionisation energy), and in none a value changed by over 0.2 eV or only one search found the ion.", "check_in_a_second_code": "Psi4 1.11 repeated ωB97M-V's single points for 56 small molecules drawn at random, from its own first guess and with no search for the electronic state. Of 99 adiabatic ionisation energies and affinities, 88 agree within 0.02 eV (about 0.2% of an ionisation energy, or 1% of an affinity), and 9 differ by over 0.1 eV. In 8 of those Psi4's total energies are the higher, as they would be if it stopped in a higher state. The median difference is 0.3 meV. ", "doubts": ["Some of these results are doubtful; see the notes after them."], "ionisation": {"vertical_ionisation_energy": {"eV": {"ωB97M-V": 7.17, "PBE0-D3(BJ)": 7.27, "r²SCAN-D4": 7.71, "B2GP-PLYP-D3(BJ)": 8.94}, "agreement": "They agree on its sign, and span 1.77 eV (25% of ωB97M-V's).", "of_which_eV": {"spin–orbit": -0.02}}, "adiabatic_ionisation_energy": {"eV": {"ωB97M-V": 6.54, "PBE0-D3(BJ)": 6.73, "r²SCAN-D4": 7.4, "B2GP-PLYP-D3(BJ)": 8.49}, "agreement": "They agree on its sign, and span 1.95 eV (30% of ωB97M-V's).", "of_which_eV": {"zero-point": -0.02, "spin–orbit": 0.0}}, "the_ion's_relaxation_from_the_neutral's_structure_in_ωB97M-V_eV": -0.62, "the_orbital_that_is_emptied_in_ωB97M-V": {"percent_on": {"Ni 3d": 83, "Ni 4s": 4, "C 2p": 4}, "rms_radius_Å": 1.1, "without_that_electron_it_is_a": "doublet"}}, "attachment": {"adiabatic_electron_affinity": {"the_ion_is": "rearranged", "eV": {"ωB97M-V": 1.0, "PBE0-D3(BJ)": 0.96, "r²SCAN-D4": 1.1, "B2GP-PLYP-D3(BJ)": -0.71}, "agreement": "They disagree on its sign, and span 1.81 eV (181% of ωB97M-V's).", "of_which_eV": {"zero-point": 0.15, "spin–orbit": 0.0}}, "anion's_vertical_detachment_energy": {"the_ion_is": "rearranged", "eV": {"ωB97M-V": 2.54, "PBE0-D3(BJ)": 2.5, "r²SCAN-D4": 2.36, "B2GP-PLYP-D3(BJ)": 2.54}, "agreement": "They agree on its sign, and span 0.18 eV (7% of ωB97M-V's).", "of_which_eV": {"spin–orbit": 0.0}}, "the_extra_electron's_orbital_in_the_relaxed_anion_in_ωB97M-V": {"percent_on": {"Ni 3d": 41, "C 2p": 26, "S 3p": 15, "C 2s": 8}, "rms_radius_Å": 1.9, "without_that_electron_it_is_a": "singlet"}, "notes": ["At the neutral's structure, Ni(CO)2(SMe2)⁻ isn't bound in these calculations, so no vertical affinity is given.", "Ni(CO)2(SMe2)⁻ has 1 stretched or broken C–S bond (3.90 Å) and 1 new Ni–C contact at a bonding distance (2.05 Å).", "A spectrum is unlikely to show the adiabatic value, since that form is so unlike the neutral, and a barrier may lie between them.", "In ωB97M-V a doublet form of Ni(CO)2(SMe2)⁻ with its dimethyl sulfide whole lies 0.95 eV higher at 0 K, and gives an affinity of 0.06 eV.", "With its dipole of 4.4 D in ωB97M-V, the neutral may hold an electron very weakly at its own structure, farther out than these bases reach."]}, "breaking": {"a_threshold_is": "The least energy that an electron has to bring, for two parts at rest in their lowest forms. An ion can appear later than that, since no barrier or rate of breaking is calculated, and attachment happens only at the molecule's resonances, which aren't calculated either. A negative threshold means that the step gives out energy. To break a bond into neutrals or an ion pair, an electron usually has to excite the molecule first, which can take several eV more than the energy given. Only the breaks that are listed were calculated, and another, such as one within a ligand or the loss of H2 or HX, may need less.", "breaks": [{"parts": [{"species": "Ni(CO)(SMe2)", "name": "carbonyl(dimethyl sulfide)nickel", "spins": {"Ni(CO)(SMe2)": "singlet", "Ni(CO)(SMe2)⁺": "doublet", "Ni(CO)(SMe2)⁻": "doublet"}, "in_ωB97M-V_eV": {"adiabatic ionisation energy": 6.11, "adiabatic electron affinity, to Ni(CO)(SMe2)⁻ (rearranged)": 1.77}, "notes": ["Ni(CO)(SMe2)⁻ has 1 stretched or broken C–S bond (4.02 Å) and 1 new Ni–C contact at a bonding distance (2.01 Å).", "From starts with its ligands whole, no low form of Ni(CO)(SMe2)⁻ was found that holds its electron."]}, {"species": "CO", "name": "carbon monoxide", "spins": {"CO": "singlet", "CO⁺": "doublet"}, "in_ωB97M-V_eV": {"adiabatic ionisation energy": 14.21}, "notes": ["No form of CO⁻ was found that holds its electron and lies less than 1 eV above CO, in ωB97X-D3(BJ) and without zero-point energy."]}], "thresholds": [{"bond dissociation energy at 0 K": "Ni(CO)2(SMe2) → Ni(CO)(SMe2) + CO", "eV": {"ωB97M-V": 1.3, "PBE0-D3(BJ)": 1.53, "r²SCAN-D4": 1.87, "B2GP-PLYP-D3(BJ)": 1.76}, "agreement": "They agree on its sign, and span 0.57 eV (44% of ωB97M-V's).", "of_which_eV": {"zero-point": -0.08, "spin–orbit": 0.0}}, {"dissociative ionisation": "e⁻ + Ni(CO)2(SMe2) → Ni(CO)(SMe2)⁺ + CO + 2 e⁻", "eV": {"ωB97M-V": 7.4, "PBE0-D3(BJ)": 7.79, "r²SCAN-D4": 8.77, "B2GP-PLYP-D3(BJ)": 9.58}, "agreement": "They agree on its sign, and span 2.18 eV (29% of ωB97M-V's).", "of_which_eV": {"zero-point": -0.07, "spin–orbit": -0.02}, "dissociation_energy_of_Ni(CO)2(SMe2)⁺_into_these_in_ωB97M-V_eV": 0.86}, {"dissociative ionisation": "e⁻ + Ni(CO)2(SMe2) → Ni(CO)(SMe2) + CO⁺ + 2 e⁻", "eV": {"ωB97M-V": 15.51, "PBE0-D3(BJ)": 15.51, "r²SCAN-D4": 15.71, "B2GP-PLYP-D3(BJ)": 15.79}, "agreement": "They agree on its sign, and span 0.28 eV (2% of ωB97M-V's).", "of_which_eV": {"zero-point": -0.07, "spin–orbit": 0.0}, "dissociation_energy_of_Ni(CO)2(SMe2)⁺_into_these_in_ωB97M-V_eV": 8.97}, {"dissociative attachment": "e⁻ + Ni(CO)2(SMe2) → Ni(CO)(SMe2)⁻ (rearranged) + CO", "eV": {"ωB97M-V": -0.47, "PBE0-D3(BJ)": -0.16, "r²SCAN-D4": 0.16, "B2GP-PLYP-D3(BJ)": 2.7}, "agreement": "They disagree on its sign, and span 3.17 eV (674% of ωB97M-V's).", "of_which_eV": {"zero-point": -0.24, "spin–orbit": 0.0}, "dissociation_energy_of_Ni(CO)2(SMe2)⁻_into_these_in_ωB97M-V_eV": 0.53}, {"ion pair": "e⁻ + Ni(CO)2(SMe2) → Ni(CO)(SMe2)⁻ (rearranged) + CO⁺ + e⁻", "eV": {"ωB97M-V": 13.74, "PBE0-D3(BJ)": 13.81, "r²SCAN-D4": 14.0, "B2GP-PLYP-D3(BJ)": 16.73}, "agreement": "They agree on its sign, and span 2.99 eV (22% of ωB97M-V's).", "of_which_eV": {"zero-point": -0.24, "spin–orbit": 0.0}}]}, {"parts": [{"species": "Ni(CO)2", "name": "dicarbonylnickel", "spins": {"Ni(CO)2": "singlet", "Ni(CO)2⁺": "doublet", "Ni(CO)2⁻": "doublet"}, "in_ωB97M-V_eV": {"adiabatic ionisation energy": 7.22, "adiabatic electron affinity": 0.46}}, {"species": "Me2S", "name": "dimethyl sulfide", "spins": {"Me2S": "singlet", "Me2S⁺": "doublet"}, "in_ωB97M-V_eV": {"adiabatic ionisation energy": 8.57}, "notes": ["No form of Me2S⁻ was found that holds its electron and lies less than 1 eV above Me2S, in ωB97X-D3(BJ) and without zero-point energy."]}], "thresholds": [{"bond dissociation energy at 0 K": "Ni(CO)2(SMe2) → Ni(CO)2 + Me2S", "eV": {"ωB97M-V": 1.07, "PBE0-D3(BJ)": 1.17, "r²SCAN-D4": 1.36, "B2GP-PLYP-D3(BJ)": 1.48}, "agreement": "They agree on its sign, and span 0.41 eV (38% of ωB97M-V's).", "of_which_eV": {"zero-point": -0.06, "spin–orbit": 0.0}}, {"dissociative ionisation": "e⁻ + Ni(CO)2(SMe2) → Ni(CO)2⁺ + Me2S + 2 e⁻", "eV": {"ωB97M-V": 8.29, "PBE0-D3(BJ)": 8.68, "r²SCAN-D4": 9.67, "B2GP-PLYP-D3(BJ)": 10.47}, "agreement": "They agree on its sign, and span 2.18 eV (26% of ωB97M-V's).", "of_which_eV": {"zero-point": -0.05, "spin–orbit": -0.01}, "dissociation_energy_of_Ni(CO)2(SMe2)⁺_into_these_in_ωB97M-V_eV": 1.74}, {"dissociative ionisation": "e⁻ + Ni(CO)2(SMe2) → Ni(CO)2 + Me2S⁺ + 2 e⁻", "eV": {"ωB97M-V": 9.63, "PBE0-D3(BJ)": 9.61, "r²SCAN-D4": 9.74, "B2GP-PLYP-D3(BJ)": 10.0}, "agreement": "They agree on its sign, and span 0.39 eV (4% of ωB97M-V's).", "of_which_eV": {"zero-point": -0.1, "spin–orbit": 0.0}, "dissociation_energy_of_Ni(CO)2(SMe2)⁺_into_these_in_ωB97M-V_eV": 3.09}, {"dissociative attachment": "e⁻ + Ni(CO)2(SMe2) → Ni(CO)2⁻ + Me2S", "eV": {"ωB97M-V": 0.6, "PBE0-D3(BJ)": 0.5, "r²SCAN-D4": 0.58, "B2GP-PLYP-D3(BJ)": 2.78}, "agreement": "They agree on its sign, and span 2.28 eV (380% of ωB97M-V's).", "of_which_eV": {"zero-point": -0.08, "spin–orbit": 0.0}, "dissociation_energy_of_Ni(CO)2(SMe2)⁻_into_these_in_ωB97M-V_eV": 1.61}, {"ion pair": "e⁻ + Ni(CO)2(SMe2) → Ni(CO)2⁻ + Me2S⁺ + e⁻", "eV": {"ωB97M-V": 9.17, "PBE0-D3(BJ)": 8.94, "r²SCAN-D4": 8.96, "B2GP-PLYP-D3(BJ)": 11.3}, "agreement": "They agree on its sign, and span 2.36 eV (26% of ωB97M-V's).", "of_which_eV": {"zero-point": -0.12, "spin–orbit": 0.0}}]}], "notes": ["In ωB97M-V the lowest dissociative ionisation here is e⁻ + Ni(CO)2(SMe2) → Ni(CO)(SMe2)⁺ + CO + 2 e⁻, at 7.40 eV. It's the lowest in the other methods too.", "In ωB97M-V the lowest dissociative attachment here is e⁻ + Ni(CO)2(SMe2) → Ni(CO)(SMe2)⁻ (rearranged) + CO, at -0.47 eV. It's the lowest in the other methods too.", "Of the thresholds given, the lowest whose ion keeps its own bonds is e⁻ + Ni(CO)2(SMe2) → Ni(CO)2⁻ + Me2S, at 0.60 eV."]}, "structures": [{"species": "Ni(CO)2(SMe2)", "spin": "singlet", "in_ωB97X-D3(BJ)": {"parts": [{"part": "Ni", "count": 1, "Hirshfeld_charge_e": -0.1}, {"part": "CO", "count": 2, "distances_Å": {"Ni–C": 1.779}, "Hirshfeld_charge_e": -0.06}, {"part": "SMe2", "count": 1, "distances_Å": {"Ni–S": 2.193}, "Hirshfeld_charge_e": 0.22}], "angles_degrees": {"C–Ni–C": [122], "C–Ni–S": [119]}, "zero_point_energy_eV": 2.557, "atoms_Å": "Ni 0.000 0.000 0.000; C 1.741 -0.254 -0.267; O 2.871 -0.381 -0.398; C -0.612 1.235 1.126; O -0.954 2.039 1.866; C -0.816 -2.888 -1.355; S -1.440 -1.219 -1.118; C -2.886 -1.575 -0.113; H -1.556 -3.500 -1.890; H -0.567 -3.352 -0.391; H 0.097 -2.805 -1.960; H -3.361 -0.611 0.115; H -3.592 -2.209 -0.669; H -2.597 -2.065 0.827"}}, {"species": "Ni(CO)2(SMe2)⁺", "spin": "doublet", "⟨S²⟩_in_ωB97M-V": 0.76, "starts_relaxed": {"by the learned potential": 22, "by DFT": 3}, "in_ωB97X-D3(BJ)": {"parts": [{"part": "Ni", "count": 1, "Hirshfeld_charge_e": 0.17, "Hirshfeld_spin": 0.9}, {"part": "CO", "count": 1, "distances_Å": {"Ni–C": 1.934}, "Hirshfeld_charge_e": 0.19, "Hirshfeld_spin": 0.02}, {"part": "CO", "count": 1, "distances_Å": {"Ni–C": 1.938}, "Hirshfeld_charge_e": 0.21, "Hirshfeld_spin": 0.03}, {"part": "SMe2", "count": 1, "distances_Å": {"Ni–S": 2.261}, "Hirshfeld_charge_e": 0.43, "Hirshfeld_spin": 0.05}], "angles_degrees": {"C–Ni–C": [103], "C–Ni–S": [108, 149]}, "zero_point_energy_eV": 2.54, "atoms_Å": "Ni 0.000 0.000 0.000; C -0.002 1.874 0.474; O 0.023 2.948 0.806; C -0.802 -0.007 -1.764; O -1.266 -0.002 -2.785; C 2.523 -0.433 2.039; S 0.914 -1.165 1.709; C -0.004 -0.726 3.191; H 2.967 -0.941 2.906; H 2.438 0.644 2.233; H 3.155 -0.610 1.159; H 0.457 -1.233 4.050; H -1.030 -1.095 3.067; H -0.009 0.360 3.349"}}, {"species": "Ni(CO)2(SMe2)⁻", "spin": "doublet", "⟨S²⟩_in_ωB97M-V": 0.77, "starts_relaxed": {"by the learned potential": 22, "by DFT": 5}, "in_ωB97X-D3(BJ)": {"parts": [{"part": "Ni", "count": 1, "Hirshfeld_charge_e": -0.03, "Hirshfeld_spin": 0.77}, {"part": "CO", "count": 2, "distances_Å": {"Ni–C": 1.826}, "Hirshfeld_charge_e": -0.1, "Hirshfeld_spin": 0.01}, {"part": "SMe2", "count": 1, "distances_Å": {"Ni–S": 2.265}, "Hirshfeld_charge_e": -0.77, "Hirshfeld_spin": 0.19}], "angles_degrees": {"C–Ni–C": [125], "C–Ni–S": [109, 110]}, "zero_point_energy_eV": 2.411, "atoms_Å": "Ni 0.000 0.000 0.000; C -1.386 1.171 -0.207; O -2.302 1.791 -0.518; C 1.637 0.188 -0.777; O 2.586 0.169 -1.425; C -0.648 -1.176 -1.549; S 0.232 -0.515 2.194; C 1.873 -1.283 2.303; H -0.663 -0.683 -2.540; H -1.675 -1.524 -1.332; H -0.001 -2.069 -1.630; H 2.665 -0.579 1.998; H 2.080 -1.597 3.340; H 1.946 -2.174 1.658"}}], "notes_on_the_results": {"doubts": ["ωB97M-V lies 0.39 eV outside the other functionals' range for e⁻ + Ni(CO)2(SMe2) → Ni(CO)2⁺ + Me2S + 2 e⁻ (and over 0.3 eV for 2 more thresholds), so the main value is unsure. In smaller compounds of transition metals where it did so, CCSD(T) usually lay towards the others.", "The double hybrid lies 2.73 eV outside the other functionals' range for e⁻ + Ni(CO)2(SMe2) → Ni(CO)(SMe2)⁻ (rearranged) + CO⁺ + e⁻ (and over 0.6 eV for the adiabatic ionisation energy, the vertical ionisation energy, the adiabatic electron affinity and 5 more thresholds). Either side may be wrong, as where one determinant describes a species badly.", "The methods disagree on the form of Ni(CO)2(SMe2)⁻: another is lower in PBE0-D3(BJ), by up to 0.11 eV.", "In the reference determinant of B2GP-PLYP-D3(BJ), Ni(CO)(SMe2)⁻ is a mixture of spins (⟨S²⟩ is 1.38, against 0.75 for a pure doublet), which makes B2GP-PLYP-D3(BJ) less sure.", "In the reference determinant of B2GP-PLYP-D3(BJ), Ni(CO)2⁻ is a mixture of spins (⟨S²⟩ is 1.35, against 0.75 for a pure doublet), which makes B2GP-PLYP-D3(BJ) less sure.", "In B2GP-PLYP-D3(BJ), Ni(CO)2(SMe2)⁺ at the neutral's structure slid away from the electronic state that it started in."]}, "run_times": ["ωB97X-D3(BJ) relaxations of a neutral species, with its vibrations, and its single points in four functionals and with spin–orbit coupling, and its ions at that structure, its Hartree–Fock orbitals and its dipole in small fields, in PySCF, 2 runs (12 to 14 atoms): 786 to 1,298 s each on 8 vCPUs (AMD EPYC, Intel Xeon).", "search over the ions' shapes, conformers and spins, with the learned potential OrbMol-v2, 4 runs (5 to 14 atoms): 16 to 51 s each on 4 vCPUs (AMD EPYC).", "ωB97X-D3(BJ) relaxations of a cation, with its vibrations, and its single points in four functionals and with spin–orbit coupling, in PySCF, 2 runs (12 to 14 atoms): 1,149 to 1,154 s each on 8 vCPUs (AMD EPYC, Intel Xeon).", "ωB97X-D3(BJ) relaxations of an anion, with its vibrations, and its single points in four functionals and with spin–orbit coupling, in PySCF, 3 runs (14 atoms): 1,070 to 2,058 s each on 8 vCPUs (AMD EPYC, Intel Xeon).", "search over shapes, conformers and spins, with the learned potential OrbMol-v2 (12 atoms): 26 s on 4 vCPUs (AMD EPYC).", "ωB97X-D3(BJ) relaxations of an anion, in PySCF (12 atoms): 519 s on 8 vCPUs (AMD EPYC).", "ωB97X-D3(BJ) relaxations of an anion, with its vibrations, and its single points in four functionals and with spin–orbit coupling, in PySCF, 2 runs (5 to 12 atoms): 874 to 3,003 s each on 4 vCPUs (AMD EPYC, Intel Xeon).", "ωB97X-D3(BJ) relaxations of a neutral species, with its vibrations, and its single points in four functionals and with spin–orbit coupling, and its ions at that structure, its Hartree–Fock orbitals and its dipole in small fields, in PySCF, 3 runs (2 to 9 atoms): 21 to 325 s each on 4 vCPUs (AMD EPYC).", "ωB97X-D3(BJ) relaxations of a cation, with its vibrations, and its single points in four functionals and with spin–orbit coupling, in PySCF, 3 runs (2 to 9 atoms): 26 to 322 s each on 4 vCPUs (AMD EPYC).", "ωB97X-D3(BJ) relaxations of an anion, in PySCF, 2 runs (2 to 9 atoms): 14 to 109 s each on 4 vCPUs (AMD EPYC)."]}